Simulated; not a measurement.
{"formula": "Tl2Cu(CO3)2", "space_group": "P2_1/c", "property": "band gap", "method": {"name": "HSE06, without phonons or spin–orbit coupling, but for the values that name the coupling", "program": "dft", "known_error": "In our tests on nine magnetic oxides of copper, HSE06's gap was always wider than the measured one, by 1.4 eV on average."}, "notes": ["Excitations within a partly filled d shell can absorb light far below this gap.", "That is with the moments along c, and is only an estimate, since a magnet's band edges may be other states in the two methods.", "The remaining notes are on the crystal's structure and ground state.", "r²SCAN can choose the wrong magnetic order, or give one to a crystal that really has none."], "structure": {"cell": {"a": 7.56, "b": 9.843, "c": 9.135, "beta": 111.18}, "sites": [["Tl", "4e", 0.119, 0.2048, 0.0161], ["Tl", "4e", 0.2649, 0.6094, 0.3528], ["Cu", "4e", 0.4614, 0.1073, 0.4223], ["C", "4e", 0.1394, 0.5492, 0.908], ["C", "4e", 0.4784, 0.1177, 0.7492], ["O", "4e", 0.0323, 0.0865, 0.6499], ["O", "4e", 0.1902, 0.0659, 0.3644], ["O", "4e", 0.2625, 0.6269, 0.0091], ["O", "4e", 0.438, 0.1723, 0.8587], ["O", "4e", 0.4599, 0.1863, 0.6234], ["O", "4e", 0.4631, 0.0072, 0.2359]], "relaxed_in": "r²SCAN", "starting_structure": "a measured one from the Crystallography Open Database"}, "values": {"band_gap_eV": 3.26, "gap_type": "direct", "valence_top_at": "Γ", "conduction_bottom_at": "Γ", "least_direct_gap_eV": 3.26, "band_gap_with_spin_orbit_eV": 3.25, "sizes_of_the_largest_moments_within_atomic_spheres_μB": {"Cu": 0.75}}, "ground_state": {"method": "r²SCAN", "program": "dft", "energy_above_hull_meV_per_atom": 0, "band_gap_eV": 1.37, "band_gap_with_spin_orbit_eV": 1.36, "magnetic_order": "antiferromagnetic"}, "notes_on_the_results": {"notes": ["The gap with spin–orbit coupling is HSE06's, less the 0.01 eV that the coupling takes from the gap in r²SCAN on this structure."]}, "run_times": {"this_property": ["HSE06 single point with band energies (44 atoms, 20 k-points, bands at 7 k-points, spin-polarised): 1.9 min on 32 vCPUs (AMD EPYC)."]}}